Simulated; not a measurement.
{"series": "A film of polar (Pca2₁) Hf₀.₅Zr₀.₅O₂, at the polar bulk's lattice, between Ru(0001) electrodes", "what_changes": "the film's orientation", "about": "These values are gathered from the members' own records, and the series may have further members that aren't given here. A pair of members is compared in the methods that have both. The methods disagree on it if two put it in opposite orders, each by more than any stated margin, and it's otherwise too close to tell if one is within that margin. Signs are counted likewise. A percentage is null where the mean size is within the margin. Agreement between methods doesn't show that they're right.", "quantities": [{"quantity": "the electron barrier at the top electrode, with the polarisation pointing towards it, with HSE06's band edges, in eV", "methods_and_checks": ["Each is a shorted, periodic stack at 0 K, relaxed in r²SCAN+rVV10 in VASP from one domain, with interfaces that the learned potential PET-MAD proposed. The other methods are single points on that structure. The electrodes are strained onto the film, by amounts and in cells that can differ between members. An alloy is one ordered arrangement. A stack with an electrode of pure Fe, Co or Ni has collinear spin, and any other has no spin, even if it's magnetic. A barrier is the distance from the Fermi level to the film's band edge, extrapolated to its outermost cations along the straight line of the electrostatic potential at its middle's atoms, whose slope is the field. In a polar (001) fluorite that line is fitted with a tail from each face, which falls to 31% a plane, so its field is the one that the middle would have without the faces' distortions. The values with HSE06's edges are r²SCAN+rVV10's, moved by HSE06's shift of the edge in the film's bulk, so for one bulk their changes are r²SCAN+rVV10's own. These ideal interfaces miss our marks against measured ones, which are rough, oxidised and full of defects. Our 52 barriers with HSE06's edges are a mean of 0.6 eV (28%) off, counting three that we couldn't calculate as wholly wrong, and their changes between electrodes 0.47 eV (94%), with 71% of signs right. In GaN the Fermi level always came out too near the valence band, by up to 1.2 eV. In our own tests, HSE06 in the whole stack differed from its edges alone by a mean of 0.15 eV, and by up to 0.7 (25%). An electrode twice as thick moved two stacks' barriers by up to 0.07 eV (3%), and Quantum ESPRESSO matched VASP's PBEsol barriers to a mean of 0.01 eV (under 1%). Faces of nearly the same energy can have very different barriers, and the search can miss a lower one. Between HfO₂, Hf₀.₅Zr₀.₅O₂ and ZrO₂ on one electrode, beyond the usual shift between those films, 30% of the barriers differed by over 0.25 eV (14% of their mean), and the worst by 2.5 eV, which can reverse the change on switching. So such a difference may come from the face that was found, and not from the film or electrode."], "members": [{"member": "(001), 8 cation planes thick", "note": "Its cell has 79 Å², with an electrode strained by up to 6%.", "HSE06's edges on r²SCAN+rVV10's line-up": 2.94}, {"member": "(111), 6 cation planes thick", "note": "Its cell has 45 Å², with an electrode strained by up to 3%.", "HSE06's edges on r²SCAN+rVV10's line-up": 2.45}]}, {"quantity": "the electron barrier at the top electrode, with the polarisation pointing towards it, in eV", "methods_and_checks": ["Each is a shorted, periodic stack at 0 K, relaxed in r²SCAN+rVV10 in VASP from one domain, with interfaces that the learned potential PET-MAD proposed. The other methods are single points on that structure. The electrodes are strained onto the film, by amounts and in cells that can differ between members. An alloy is one ordered arrangement. A stack with an electrode of pure Fe, Co or Ni has collinear spin, and any other has no spin, even if it's magnetic. A barrier is the distance from the Fermi level to the film's band edge, extrapolated to its outermost cations along the straight line of the electrostatic potential at its middle's atoms, whose slope is the field. In a polar (001) fluorite that line is fitted with a tail from each face, which falls to 31% a plane, so its field is the one that the middle would have without the faces' distortions. These ideal interfaces miss our marks against measured ones, which are rough, oxidised and full of defects. Our 52 barriers with HSE06's edges are a mean of 0.6 eV (28%) off, counting three that we couldn't calculate as wholly wrong, and their changes between electrodes 0.47 eV (94%), with 71% of signs right. In GaN the Fermi level always came out too near the valence band, by up to 1.2 eV. In our own tests, HSE06 in the whole stack differed from its edges alone by a mean of 0.15 eV, and by up to 0.7 (25%). An electrode twice as thick moved two stacks' barriers by up to 0.07 eV (3%), and Quantum ESPRESSO matched VASP's PBEsol barriers to a mean of 0.01 eV (under 1%). Faces of nearly the same energy can have very different barriers, and the search can miss a lower one. Between HfO₂, Hf₀.₅Zr₀.₅O₂ and ZrO₂ on one electrode, beyond the usual shift between those films, 30% of the barriers differed by over 0.25 eV (14% of their mean), and the worst by 2.5 eV, which can reverse the change on switching. So such a difference may come from the face that was found, and not from the film or electrode."], "members": [{"member": "(001), 8 cation planes thick", "note": "Its cell has 79 Å², with an electrode strained by up to 6%.", "r²SCAN+rVV10": 2.52, "PBEsol": 2.21, "LDA": 2.14, "RPBE": 2.28, "TASK": 2.92}, {"member": "(111), 6 cation planes thick", "note": "Its cell has 45 Å², with an electrode strained by up to 3%.", "r²SCAN+rVV10": 2.02, "PBEsol": 1.74, "LDA": 1.68, "RPBE": 1.81, "TASK": 2.4}], "agreement": {"margin": 0.05, "all methods": {"on_each_member's_sign": {"agree": 2, "disagree": 0}, "on_each_pair's_order": {"agree": 1, "disagree": 0}}, "PBEsol against r²SCAN+rVV10": {"on_each_member's_sign": {"agree": 2, "disagree": 0}, "on_each_pair's_order": {"agree": 1, "disagree": 0}, "mean_difference": -0.295, "mean_absolute_difference_as_percent_of_the_mean_size": 13.0, "mean_absolute_difference_in_changes_between_members_as_percent_of_their_mean_size": 6.0}, "LDA against r²SCAN+rVV10": {"on_each_member's_sign": {"agree": 2, "disagree": 0}, "on_each_pair's_order": {"agree": 1, "disagree": 0}, "mean_difference": -0.36, "mean_absolute_difference_as_percent_of_the_mean_size": 15.9, "mean_absolute_difference_in_changes_between_members_as_percent_of_their_mean_size": 8.0}, "RPBE against r²SCAN+rVV10": {"on_each_member's_sign": {"agree": 2, "disagree": 0}, "on_each_pair's_order": {"agree": 1, "disagree": 0}, "mean_difference": -0.225, "mean_absolute_difference_as_percent_of_the_mean_size": 9.9, "mean_absolute_difference_in_changes_between_members_as_percent_of_their_mean_size": 6.0}, "TASK against r²SCAN+rVV10": {"on_each_member's_sign": {"agree": 2, "disagree": 0}, "on_each_pair's_order": {"agree": 1, "disagree": 0}, "mean_difference": 0.39, "mean_absolute_difference_as_percent_of_the_mean_size": 17.2, "mean_absolute_difference_in_changes_between_members_as_percent_of_their_mean_size": 4.0}}}, {"quantity": "the electron barrier at the top electrode, with the polarisation pointing away from it, with HSE06's band edges, in eV", "methods_and_checks": ["Each is a shorted, periodic stack at 0 K, relaxed in r²SCAN+rVV10 in VASP from one domain, with interfaces that the learned potential PET-MAD proposed. The other methods are single points on that structure. The electrodes are strained onto the film, by amounts and in cells that can differ between members. An alloy is one ordered arrangement. A stack with an electrode of pure Fe, Co or Ni has collinear spin, and any other has no spin, even if it's magnetic. A barrier is the distance from the Fermi level to the film's band edge, extrapolated to its outermost cations along the straight line of the electrostatic potential at its middle's atoms, whose slope is the field. In a polar (001) fluorite that line is fitted with a tail from each face, which falls to 31% a plane, so its field is the one that the middle would have without the faces' distortions. The values with HSE06's edges are r²SCAN+rVV10's, moved by HSE06's shift of the edge in the film's bulk, so for one bulk their changes are r²SCAN+rVV10's own. These ideal interfaces miss our marks against measured ones, which are rough, oxidised and full of defects. Our 52 barriers with HSE06's edges are a mean of 0.6 eV (28%) off, counting three that we couldn't calculate as wholly wrong, and their changes between electrodes 0.47 eV (94%), with 71% of signs right. In GaN the Fermi level always came out too near the valence band, by up to 1.2 eV. In our own tests, HSE06 in the whole stack differed from its edges alone by a mean of 0.15 eV, and by up to 0.7 (25%). An electrode twice as thick moved two stacks' barriers by up to 0.07 eV (3%), and Quantum ESPRESSO matched VASP's PBEsol barriers to a mean of 0.01 eV (under 1%). Faces of nearly the same energy can have very different barriers, and the search can miss a lower one. Between HfO₂, Hf₀.₅Zr₀.₅O₂ and ZrO₂ on one electrode, beyond the usual shift between those films, 30% of the barriers differed by over 0.25 eV (14% of their mean), and the worst by 2.5 eV, which can reverse the change on switching. So such a difference may come from the face that was found, and not from the film or electrode."], "members": [{"member": "(001), 8 cation planes thick", "note": "Its cell has 79 Å², with an electrode strained by up to 6%.", "HSE06's edges on r²SCAN+rVV10's line-up": 2.46}, {"member": "(111), 6 cation planes thick", "note": "Its cell has 45 Å², with an electrode strained by up to 3%.", "HSE06's edges on r²SCAN+rVV10's line-up": 2.24}]}, {"quantity": "the electron barrier at the top electrode, with the polarisation pointing away from it, in eV", "methods_and_checks": ["Each is a shorted, periodic stack at 0 K, relaxed in r²SCAN+rVV10 in VASP from one domain, with interfaces that the learned potential PET-MAD proposed. The other methods are single points on that structure. The electrodes are strained onto the film, by amounts and in cells that can differ between members. An alloy is one ordered arrangement. A stack with an electrode of pure Fe, Co or Ni has collinear spin, and any other has no spin, even if it's magnetic. A barrier is the distance from the Fermi level to the film's band edge, extrapolated to its outermost cations along the straight line of the electrostatic potential at its middle's atoms, whose slope is the field. In a polar (001) fluorite that line is fitted with a tail from each face, which falls to 31% a plane, so its field is the one that the middle would have without the faces' distortions. These ideal interfaces miss our marks against measured ones, which are rough, oxidised and full of defects. Our 52 barriers with HSE06's edges are a mean of 0.6 eV (28%) off, counting three that we couldn't calculate as wholly wrong, and their changes between electrodes 0.47 eV (94%), with 71% of signs right. In GaN the Fermi level always came out too near the valence band, by up to 1.2 eV. In our own tests, HSE06 in the whole stack differed from its edges alone by a mean of 0.15 eV, and by up to 0.7 (25%). An electrode twice as thick moved two stacks' barriers by up to 0.07 eV (3%), and Quantum ESPRESSO matched VASP's PBEsol barriers to a mean of 0.01 eV (under 1%). Faces of nearly the same energy can have very different barriers, and the search can miss a lower one. Between HfO₂, Hf₀.₅Zr₀.₅O₂ and ZrO₂ on one electrode, beyond the usual shift between those films, 30% of the barriers differed by over 0.25 eV (14% of their mean), and the worst by 2.5 eV, which can reverse the change on switching. So such a difference may come from the face that was found, and not from the film or electrode."], "members": [{"member": "(001), 8 cation planes thick", "note": "Its cell has 79 Å², with an electrode strained by up to 6%.", "r²SCAN+rVV10": 2.04, "PBEsol": 1.76, "LDA": 1.7, "RPBE": 1.82, "TASK": 2.38}, {"member": "(111), 6 cation planes thick", "note": "Its cell has 45 Å², with an electrode strained by up to 3%.", "r²SCAN+rVV10": 1.82, "PBEsol": 1.56, "LDA": 1.5, "RPBE": 1.62, "TASK": 2.18}], "agreement": {"margin": 0.05, "all methods": {"on_each_member's_sign": {"agree": 2, "disagree": 0}, "on_each_pair's_order": {"agree": 1, "disagree": 0}}, "PBEsol against r²SCAN+rVV10": {"on_each_member's_sign": {"agree": 2, "disagree": 0}, "on_each_pair's_order": {"agree": 1, "disagree": 0}, "mean_difference": -0.27, "mean_absolute_difference_as_percent_of_the_mean_size": 14.0, "mean_absolute_difference_in_changes_between_members_as_percent_of_their_mean_size": 9.1}, "LDA against r²SCAN+rVV10": {"on_each_member's_sign": {"agree": 2, "disagree": 0}, "on_each_pair's_order": {"agree": 1, "disagree": 0}, "mean_difference": -0.33, "mean_absolute_difference_as_percent_of_the_mean_size": 17.1, "mean_absolute_difference_in_changes_between_members_as_percent_of_their_mean_size": 9.1}, "RPBE against r²SCAN+rVV10": {"on_each_member's_sign": {"agree": 2, "disagree": 0}, "on_each_pair's_order": {"agree": 1, "disagree": 0}, "mean_difference": -0.21, "mean_absolute_difference_as_percent_of_the_mean_size": 10.9, "mean_absolute_difference_in_changes_between_members_as_percent_of_their_mean_size": 9.1}, "TASK against r²SCAN+rVV10": {"on_each_member's_sign": {"agree": 2, "disagree": 0}, "on_each_pair's_order": {"agree": 1, "disagree": 0}, "mean_difference": 0.35, "mean_absolute_difference_as_percent_of_the_mean_size": 18.1, "mean_absolute_difference_in_changes_between_members_as_percent_of_their_mean_size": 9.1}}}, {"quantity": "the upward polarisation in the film's middle, as a share of the bulk's at the same strain, after relaxing from the upward state", "methods_and_checks": ["Each is a shorted, periodic stack at 0 K, relaxed in r²SCAN+rVV10 in VASP from one domain, with interfaces that the learned potential PET-MAD proposed. The other methods are single points on that structure. The electrodes are strained onto the film, by amounts and in cells that can differ between members. An alloy is one ordered arrangement. A stack with an electrode of pure Fe, Co or Ni has collinear spin, and any other has no spin, even if it's magnetic. The barriers' changes on switching also miss our mark. Eight are a mean of 0.7 eV (130%) from measured ones, which is worse than guessing no change. SrRuO₃'s screening length on BaTiO₃ is 2.1 and 3.4 times two measured ones. An electrode twice as thick moved two stacks' changes by 0.05 eV (14 and 10%). Faces of nearly the same energy can have very different barriers, and the search can miss a lower one. Between HfO₂, Hf₀.₅Zr₀.₅O₂ and ZrO₂ on one electrode, beyond the usual shift between those films, 30% of the barriers differed by over 0.25 eV (14% of their mean), and the worst by 2.5 eV, which can reverse the change on switching. So such a difference may come from the face that was found, and not from the film or electrode."], "members": [{"member": "(001), 8 cation planes thick", "note": "Its cell has 79 Å², with an electrode strained by up to 6%.", "r²SCAN+rVV10": 1.07}, {"member": "(111), 6 cation planes thick", "note": "Its cell has 45 Å², with an electrode strained by up to 3%.", "r²SCAN+rVV10": 1.09}]}, {"quantity": "the top electrode's electron barrier with the polarisation pointing away from it, less that with it pointing towards it, in eV", "methods_and_checks": ["Each is a shorted, periodic stack at 0 K, relaxed in r²SCAN+rVV10 in VASP from one domain, with interfaces that the learned potential PET-MAD proposed. The other methods are single points on that structure. The electrodes are strained onto the film, by amounts and in cells that can differ between members. An alloy is one ordered arrangement. A stack with an electrode of pure Fe, Co or Ni has collinear spin, and any other has no spin, even if it's magnetic. A barrier is the distance from the Fermi level to the film's band edge, extrapolated to its outermost cations along the straight line of the electrostatic potential at its middle's atoms, whose slope is the field. In a polar (001) fluorite that line is fitted with a tail from each face, which falls to 31% a plane, so its field is the one that the middle would have without the faces' distortions. A cubic electrode on a perovskite starts from one registry in both polarities, and otherwise each polarity has its own lowest interfaces. A change in their bonding can outweigh the imperfect screening, and reverse the sign. The barriers' changes on switching also miss our mark. Eight are a mean of 0.7 eV (130%) from measured ones, which is worse than guessing no change. SrRuO₃'s screening length on BaTiO₃ is 2.1 and 3.4 times two measured ones. An electrode twice as thick moved two stacks' changes by 0.05 eV (14 and 10%). Faces of nearly the same energy can have very different barriers, and the search can miss a lower one. Between HfO₂, Hf₀.₅Zr₀.₅O₂ and ZrO₂ on one electrode, beyond the usual shift between those films, 30% of the barriers differed by over 0.25 eV (14% of their mean), and the worst by 2.5 eV, which can reverse the change on switching. So such a difference may come from the face that was found, and not from the film or electrode."], "members": [{"member": "(001), 8 cation planes thick", "note": "Its cell has 79 Å², with an electrode strained by up to 6%.", "r²SCAN+rVV10": -0.48, "PBEsol": -0.45, "LDA": -0.44, "RPBE": -0.46, "TASK": -0.54}, {"member": "(111), 6 cation planes thick", "note": "Its cell has 45 Å², with an electrode strained by up to 3%.", "r²SCAN+rVV10": -0.21, "PBEsol": -0.19, "LDA": -0.18, "RPBE": -0.19, "TASK": -0.22}], "agreement": {"margin": 0.05, "all methods": {"on_each_member's_sign": {"agree": 2, "disagree": 0}, "on_each_pair's_order": {"agree": 1, "disagree": 0}}, "PBEsol against r²SCAN+rVV10": {"on_each_member's_sign": {"agree": 2, "disagree": 0}, "on_each_pair's_order": {"agree": 1, "disagree": 0}, "mean_difference": 0.025, "mean_absolute_difference_as_percent_of_the_mean_size": 7.2, "mean_absolute_difference_in_changes_between_members_as_percent_of_their_mean_size": 3.7}, "LDA against r²SCAN+rVV10": {"on_each_member's_sign": {"agree": 2, "disagree": 0}, "on_each_pair's_order": {"agree": 1, "disagree": 0}, "mean_difference": 0.035, "mean_absolute_difference_as_percent_of_the_mean_size": 10.1, "mean_absolute_difference_in_changes_between_members_as_percent_of_their_mean_size": 3.7}, "RPBE against r²SCAN+rVV10": {"on_each_member's_sign": {"agree": 2, "disagree": 0}, "on_each_pair's_order": {"agree": 1, "disagree": 0}, "mean_difference": 0.02, "mean_absolute_difference_as_percent_of_the_mean_size": 5.8, "mean_absolute_difference_in_changes_between_members_as_percent_of_their_mean_size": 0.0}, "TASK against r²SCAN+rVV10": {"on_each_member's_sign": {"agree": 2, "disagree": 0}, "on_each_pair's_order": {"agree": 1, "disagree": 0}, "mean_difference": -0.035, "mean_absolute_difference_as_percent_of_the_mean_size": 10.1, "mean_absolute_difference_in_changes_between_members_as_percent_of_their_mean_size": 18.5}}}, {"quantity": "the top electrode's effective screening length, in Å", "methods_and_checks": ["Each is a shorted, periodic stack at 0 K, relaxed in r²SCAN+rVV10 in VASP from one domain, with interfaces that the learned potential PET-MAD proposed. The other methods are single points on that structure. The electrodes are strained onto the film, by amounts and in cells that can differ between members. An alloy is one ordered arrangement. A stack with an electrode of pure Fe, Co or Ni has collinear spin, and any other has no spin, even if it's magnetic. A barrier is the distance from the Fermi level to the film's band edge, extrapolated to its outermost cations along the straight line of the electrostatic potential at its middle's atoms, whose slope is the field. In a polar (001) fluorite that line is fitted with a tail from each face, which falls to 31% a plane, so its field is the one that the middle would have without the faces' distortions. The effective screening length is ε₀ times the barrier's change on switching, over the displacement field's. A cubic electrode on a perovskite starts from one registry in both polarities, and otherwise each polarity has its own lowest interfaces. A change in their bonding can outweigh the imperfect screening, and reverse the sign. The barriers' changes on switching also miss our mark. Eight are a mean of 0.7 eV (130%) from measured ones, which is worse than guessing no change. SrRuO₃'s screening length on BaTiO₃ is 2.1 and 3.4 times two measured ones. An electrode twice as thick moved two stacks' changes by 0.05 eV (14 and 10%). Faces of nearly the same energy can have very different barriers, and the search can miss a lower one. Between HfO₂, Hf₀.₅Zr₀.₅O₂ and ZrO₂ on one electrode, beyond the usual shift between those films, 30% of the barriers differed by over 0.25 eV (14% of their mean), and the worst by 2.5 eV, which can reverse the change on switching. So such a difference may come from the face that was found, and not from the film or electrode."], "members": [{"member": "(001), 8 cation planes thick", "note": "Its cell has 79 Å², with an electrode strained by up to 6%.", "r²SCAN+rVV10": -0.035}, {"member": "(111), 6 cation planes thick", "note": "Its cell has 45 Å², with an electrode strained by up to 3%.", "r²SCAN+rVV10": -0.026}]}, {"quantity": "the field along the polarisation, in MV/cm", "methods_and_checks": ["Each is a shorted, periodic stack at 0 K, relaxed in r²SCAN+rVV10 in VASP from one domain, with interfaces that the learned potential PET-MAD proposed. The other methods are single points on that structure. The electrodes are strained onto the film, by amounts and in cells that can differ between members. An alloy is one ordered arrangement. A stack with an electrode of pure Fe, Co or Ni has collinear spin, and any other has no spin, even if it's magnetic. A barrier is the distance from the Fermi level to the film's band edge, extrapolated to its outermost cations along the straight line of the electrostatic potential at its middle's atoms, whose slope is the field. In a polar (001) fluorite that line is fitted with a tail from each face, which falls to 31% a plane, so its field is the one that the middle would have without the faces' distortions. A cubic electrode on a perovskite starts from one registry in both polarities, and otherwise each polarity has its own lowest interfaces. A change in their bonding can outweigh the imperfect screening, and reverse the sign. The barriers' changes on switching also miss our mark. Eight are a mean of 0.7 eV (130%) from measured ones, which is worse than guessing no change. SrRuO₃'s screening length on BaTiO₃ is 2.1 and 3.4 times two measured ones. An electrode twice as thick moved two stacks' changes by 0.05 eV (14 and 10%). Faces of nearly the same energy can have very different barriers, and the search can miss a lower one. Between HfO₂, Hf₀.₅Zr₀.₅O₂ and ZrO₂ on one electrode, beyond the usual shift between those films, 30% of the barriers differed by over 0.25 eV (14% of their mean), and the worst by 2.5 eV, which can reverse the change on switching. So such a difference may come from the face that was found, and not from the film or electrode."], "members": [{"member": "(001), 8 cation planes thick", "note": "Its cell has 79 Å², with an electrode strained by up to 6%.", "r²SCAN+rVV10": 2.71, "PBEsol": 2.57, "LDA": 2.53, "RPBE": 2.64, "TASK": 3.08}, {"member": "(111), 6 cation planes thick", "note": "Its cell has 45 Å², with an electrode strained by up to 3%.", "r²SCAN+rVV10": 1.41, "PBEsol": 1.27, "LDA": 1.24, "RPBE": 1.26, "TASK": 1.5}], "agreement": {"margin": 0.3, "all methods": {"on_each_member's_sign": {"agree": 2, "disagree": 0}, "on_each_pair's_order": {"agree": 1, "disagree": 0}}, "PBEsol against r²SCAN+rVV10": {"on_each_member's_sign": {"agree": 2, "disagree": 0}, "on_each_pair's_order": {"agree": 1, "disagree": 0}, "mean_difference": -0.14, "mean_absolute_difference_as_percent_of_the_mean_size": 6.8, "mean_absolute_difference_in_changes_between_members_as_percent_of_their_mean_size": 0.0}, "LDA against r²SCAN+rVV10": {"on_each_member's_sign": {"agree": 2, "disagree": 0}, "on_each_pair's_order": {"agree": 1, "disagree": 0}, "mean_difference": -0.175, "mean_absolute_difference_as_percent_of_the_mean_size": 8.5, "mean_absolute_difference_in_changes_between_members_as_percent_of_their_mean_size": 0.8}, "RPBE against r²SCAN+rVV10": {"on_each_member's_sign": {"agree": 2, "disagree": 0}, "on_each_pair's_order": {"agree": 1, "disagree": 0}, "mean_difference": -0.11, "mean_absolute_difference_as_percent_of_the_mean_size": 5.3, "mean_absolute_difference_in_changes_between_members_as_percent_of_their_mean_size": 6.2}, "TASK against r²SCAN+rVV10": {"on_each_member's_sign": {"agree": 2, "disagree": 0}, "on_each_pair's_order": {"agree": 1, "disagree": 0}, "mean_difference": 0.23, "mean_absolute_difference_as_percent_of_the_mean_size": 11.2, "mean_absolute_difference_in_changes_between_members_as_percent_of_their_mean_size": 21.5}}}]}